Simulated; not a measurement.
{"formula": "Ca2La4Sb3O2", "space_group": "I4/mmm", "property": "relaxed structure and formation energy", "method": {"name": "r²SCAN+rVV10", "program": "dft"}, "notes": ["A learned potential took the relaxation's first steps, and DFT finished it. No distortion of lower symmetry was looked for, except any that an order of spins or orbitals brings, so the crystal may be unstable against one.", "The values with spin–orbit coupling rest on a further run, with no atom moved. All the others leave it out.", "The hull is built from a list of measured and predicted phases of these elements, in the same method. Most of those were relaxed by a learned potential and then loosely by DFT, which in a few left the potential's cell as it was.", "The states at the Fermi level are averaged over about 0.1 eV.", "A label such as Sb1 counts that element's sites, in the structure's order.", "The formation energy is relative to fcc Ca, double hcp La, rhombohedral Sb and O₂ molecules.", "Our list of phases has no other structure of this formula, so none was compared."], "structure": {"cell": {"a": 4.866, "c": 25.63}, "sites": [["Ca", "4e", 0, 0, 0.3027], ["La", "8g", 0, 0.5, 0.0847], ["Sb", "2a", 0, 0, 0], ["Sb", "4e", 0, 0, 0.1789], ["O", "4e", 0, 0, 0.3938]], "relaxed_in": "r²SCAN+rVV10", "before_relaxation": {"source": "a calculated one from the Alexandria database", "space_group": "I4/mmm", "cell": {"a": 4.9, "c": 25.731}, "sites": [["Ca", "4e", 0, 0, 0.303], ["La", "8g", 0, 0.5, 0.0845], ["Sb", "2a", 0, 0, 0], ["Sb", "4e", 0, 0, 0.1785], ["O", "4e", 0, 0, 0.3952]]}}, "values": {"formation_energy_eV_per_atom": -1.964, "energy_above_hull_meV_per_atom": 81, "cohesive_energy_eV_per_atom": 5.19, "band_gap_eV": 0.0, "states_at_fermi_level_per_eV_per_atom": 0.25, "unenhanced_sommerfeld_coefficient_mJ_per_K2_per_mol_of_atoms": 0.58, "density_g_per_cm3": 5.65, "volume_Å3_per_atom": 27.58, "magnetic_order": "none", "formation_energy_with_spin_orbit_eV_per_atom": -1.964, "band_gap_with_spin_orbit_eV": 0.0, "states_at_fermi_level_with_spin_orbit_per_eV_per_atom": 0.25, "dimensions_of_bonding": 3, "is_polar": false, "nearest_neighbours_Å": {"Ca–O": 2.34, "La–O": 2.49, "Ca–Sb": 3.17, "La–Sb": 3.26}, "neighbours": {"Ca": "1 O at 2.34 Å and 5 Sb (1 at 3.17 and 4 at 3.47 Å)", "La": "2 O at 2.49 Å (155° apart), 4 Sb (2 at 3.26 and 2 at 3.43 Å) and 4 La at 3.44 Å", "Sb1": "8 La at 3.26 Å [distorted cube]", "Sb2": "5 Ca (1 at 3.17 and 4 at 3.47 Å) and 4 La at 3.43 Å", "O": "1 Ca at 2.34 Å and 4 La at 2.49 Å [OCaLa₄ square pyramid]"}, "shortest_distances_of_other_pairs_Å": {"Ca–La": 3.77}, "lowest_mixture_of_other_formulas": [{"formula": "La9Sb5O5", "space_group": "P4/n", "share_of_atoms": 0.451, "formation_energy_eV_per_atom": -2.494, "structure_is_from": "the Materials Project"}, {"formula": "Ca4Sb2O", "space_group": "I4/mmm", "share_of_atoms": 0.277, "formation_energy_eV_per_atom": -1.881, "structure_is_from": "the Materials Project"}, {"formula": "La2Sb", "space_group": "I4/mmm", "share_of_atoms": 0.225, "formation_energy_eV_per_atom": -1.091, "structure_is_from": "the Materials Project"}, {"formula": "CaO", "space_group": "Fm-3m", "share_of_atoms": 0.047, "formation_energy_eV_per_atom": -3.28, "structure_is_from": "the Materials Project"}], "energy_above_that_mixture_meV_per_atom": 81}, "notes_on_the_results": {"notes": ["No lower state came from starting with parallel or opposed spins."], "on_the_method": {"known_error": "On compounds with a large volume per atom in our tests, it missed measured formation enthalpies by 0.06 eV per atom and volumes by 1.7% on average. Its competing phases and elements may have used any of our builds. Put on one zero, their energies agreed within 0.13 meV per atom in nine of ten, but about one magnetic run in fifty ended in another state."}}, "run_times": {"relaxation_and_ground_state": ["The learned potential PET-MAD, first guess at the structure, which DFT may not use (11 atoms): 13 s on 4 vCPUs (AMD EPYC).", "r²SCAN+rVV10 single point, 9 runs (11 atoms): from 13 s (128 k-points, light settings) to 38 s (100 k-points, spin-polarised, light settings) on 4 vCPUs (Intel Xeon), summing to 3.3 min.", "r²SCAN+rVV10 single point, 3 runs (spin-polarised, light settings): from 9 s (11 atoms, 100 k-points) to 17 s (22 atoms, 64 k-points) on 16 vCPUs, summing to 37 s.", "r²SCAN+rVV10 relaxation (11 atoms, 128 k-points, 6 steps): 9 s on 16 vCPUs (AMD EPYC).", "r²SCAN+rVV10 single point with band energies (11 atoms, 144 k-points, bands at 91 k-points): 22 s on 16 vCPUs (Intel Xeon).", "r²SCAN+rVV10 single point with density of states (11 atoms, 72 k-points, 576-point k-mesh for the density of states): 19 s on 16 vCPUs (Intel Xeon).", "r²SCAN+rVV10+SOC single point with density of states (11 atoms, 72 k-points, 576-point k-mesh for the density of states): 49 s on 16 vCPUs (Intel Xeon).", "Together these used 50 vCPU-minutes."]}}